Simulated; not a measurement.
{"formula": "La2CuIn3", "space_group": "Pmm2", "property": "magnetic moments under pressure", "method": {"name": "r²SCAN, from cells of slightly less and more volume with the shape and atoms relaxed, at 0 K", "program": "dft", "known_error": "In our tests of r²SCAN on three strongly magnetic metals, the net moment's fall with pressure was within 12% of the measured one in two of them, but three times too small in YFe₂, and in 29 crystals whose d ln m/d ln V was 1 or more, another meta-GGA found no magnetic order in half, and typically differed by a factor of two in the rest."}, "caution": "The crystal's structure or ground state is in some doubt; see the notes after the results.", "values": {"log_moment_slope_with_log_volume": -5.18, "hydrostatic_bulk_modulus_GPa": 55.8}, "structure": {"cell": {"a": 3.978, "b": 4.818, "c": 8.38}, "sites": [["La", "1a", 0, 0, 0], ["La", "1b", 0, 0.5, 0.4822], ["Cu", "1c", 0.5, 0, 0.3168], ["In", "1c", 0.5, 0, 0.6373], ["In", "1d", 0.5, 0.5, 0.1704], ["In", "1d", 0.5, 0.5, 0.8244]], "relaxed_in": "r²SCAN", "starting_structure": "a calculated one from the Alexandria database"}, "ground_state": {"method": "r²SCAN", "program": "dft", "energy_above_hull_meV_per_atom": 28, "magnetic_order": "ferromagnetic", "kind_of_order_is_decided_in_this_method": false}, "notes_on_the_results": {"notes": ["With 2% less and more volume (steps of 0.02 in ln V), and the shape and atoms relaxed, in the same magnetic order, the pressure changes by +1.16 and −1.07 GPa, which is a bulk modulus of 55.8 GPa. Each 1% of volume changes a by 0.67%, b by 0.16% and c by 0.17%.", "The integral of the spin density's size, which is 0.07 μB per atom, changes by +9.85% when squeezed and by −10.86% when stretched, so d ln m/d ln V is −5.18. The net moment changes by +0.043 and −0.046 μB per formula unit.", "The remaining notes are on the crystal's structure and ground state.", "The magnetic order is undecided, since the lowest states are too close to rank with confidence. DFT often gives a metal weak moments that the real one lacks, so this one's may not be real."]}, "run_times": {"this_property": ["r²SCAN relaxation in a fixed cell, 6 runs (6 atoms, 550 k-points, spin-polarised): from 62 s to 2.5 min (both of those: 3 steps) on 16 vCPUs (Intel Xeon), summing to 8.7 min."]}}